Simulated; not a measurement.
{"formula": "Al2CO", "space_group": "R-3m", "property": "band gap's change with temperature", "method": {"name": "the non-adiabatic theory of Allen, Heine and Cardona, with r²SCAN's electrons and harmonic phonons from displaced atoms in a supercell, and a learned potential's thermal expansion", "program": "VASP 6.6.1, with our DFT code for the Born charges, the electronic permittivity and the expansion's effect on the gap; UPET 0.3.1 for the learned potentials; phonopy 4.13.0 to test the phonons; and our own scripts for the force constants, the longest polar waves, Fröhlich's estimate and the expansion", "known_error": "In our tests on tetrahedral group IV, III–V and II–VI semiconductors, 12 slopes near 300 K were typically 12% off measurement, mostly too gentle, and 15 zero-point shifts 40% off (most against the values in Miglio et al., arXiv:2011.12765), mostly too large in size, but other crystals may err far more: in LiH the method missed nearly all of the gap's measured fall from 0 to 300 K."}, "notes": ["Each shift, and each change of the cell, is from the static crystal, whose atoms are at rest. A band edge's shift is positive upward in energy. The edges' wave vectors are the ground state's, and a real or warm crystal may order its valleys otherwise. Excitons, spin–orbit coupling and the phonons' anharmonicity are left out.", "The thermal expansion is by the quasi-harmonic approximation to first order, in the learned potential PET-OMAD, on a structure that the potential relaxed and DFT didn't. Its strains are put on the cell that is given, and DFT gives their effect on the gap.", "Such potentials' expansions are typically 10 to 20% off measurement, and sometimes far more, and they often err on which axis expands more.", "The phonons were calculated in one supercell, of 128 atoms and with one wave vector for its electrons, and interpolated to a mesh of 24×24×24, with a correction for longer polar waves.", "A broadening of the levels by 20 meV leaves the polar phonons' part of the slope unsure by about 20%, and usually too steep.", "Fröhlich's binding, αħω, is what the field of the polar phonons alone would give a carrier at its band edge, and is only for comparison. Its mass is the square of the mean of √m over directions and over the edge's bands, a polar phonon's energy from the edge.", "The gap at 300 K is the ground state's gap plus the shift, so it has that gap's error.", "The remaining notes are on the crystal's structure and ground state.", "The gap in r²SCAN is typically 20 to 30% too narrow, by our tests."], "structure": {"cell": {"a": 3.063, "c": 29.256}, "sites": [["Al", "3a", 0, 0, 0], ["Al", "3b", 0, 0, 0.5], ["Al", "6c", 0, 0, 0.2374], ["C", "6c", 0, 0, 0.1225], ["O", "6c", 0, 0, 0.3019]], "relaxed_in": "r²SCAN", "starting_structure": "a calculated one from the Alexandria database"}, "values": {"slope_at_300_K_meV_per_K": -0.42, "zero_point_shift_meV": -393, "shift_at_300_K_meV": -449, "change_from_0_to_300_K_meV": -56, "band_gap_at_300_K_in_r²SCAN_eV": 0.77, "by_vibrations_at_a_fixed_lattice": {"slope_at_300_K_meV_per_K": -0.37, "zero_point_shift_meV": -354, "shift_at_300_K_meV": -404}, "by_thermal_expansion": {"slope_at_300_K_meV_per_K": -0.05, "zero_point_shift_meV": -39, "shift_at_300_K_meV": -45}, "valence_edge_at_a_fixed_lattice": {"at": "Γ", "slope_at_300_K_meV_per_K": 0.1, "zero_point_shift_meV": 166, "shift_at_300_K_meV": 180}, "conduction_edge_at_a_fixed_lattice": {"at": "Γ", "slope_at_300_K_meV_per_K": -0.26, "zero_point_shift_meV": -187, "shift_at_300_K_meV": -224}, "frohlich_coupling": {"hole": 1.7, "electron": 0.81}, "frohlich_binding_meV": {"hole": 163, "electron": 75}, "frohlich_mass_m_e": {"hole": 1.5, "electron": 0.32}, "mean_electronic_permittivity": 5.4, "mean_static_permittivity": 14.4, "mean_polar_phonon_meV": 93, "mean_phonon_meV": 59, "rms_displacement_along_one_axis_pm": {"C": {"0 K": 5.0, "300 K": 6.0}, "O": {"0 K": 5.2, "300 K": 6.6}, "Al": {"0 K": 4.4, "300 K": 6.0}}, "volume_change_in_a_learned_potential_percent": {"0 K": 1.04, "300 K": 1.37}, "axes_change_at_300_K_in_a_learned_potential_percent": {"a": 0.48, "c": 0.4}}, "ground_state": {"method": "r²SCAN", "program": "our DFT code", "energy_above_hull_meV_per_atom": 85, "band_gap_eV": 1.21, "magnetic_order": "none"}, "notes_on_the_results": {"notes": ["A second learned potential, PET-MAD, gives its own expansion, likewise of a structure that it relaxed, which moves the gap by −37 meV at 0 K and −49 meV at 300 K, with a slope of −0.082 meV/K.", "Halving that mesh moves the shifts at 0 and 300 K by 50 and 46 meV, and the slope by 0.03 meV/K.", "In VASP's runs for the vibrations, the gap between the wave vectors of the ground state's edges is 1.20 eV before any shift."]}, "run_times": {"this_property": ["Our DFT code, r²SCAN single point, 8 runs (8 atoms): from 7 s (432 k-points) to 9 s (338 k-points) on 4 vCPUs (Intel Xeon), summing to 60 s.", "Our DFT code, r²SCAN DFPT permittivity and Born charges with their ground state (8 atoms, 338 k-points, further k-points of its own for the field's response): 11 s on 16 vCPUs (AMD EPYC).", "The learned potential PET-OMAD, relaxation, and quasi-harmonic phonons in supercells (8-atom unit cell): 1.9 min on 4 vCPUs (AMD EPYC).", "Our DFT code, r²SCAN single point with band energies, 7 runs (8 atoms, 128 k-points, bands at 41 k-points): 5 to 6 s each on 4 vCPUs (Intel Xeon), summing to 39 s.", "The learned potential PET-MAD, relaxation, and quasi-harmonic phonons in supercells (8-atom unit cell): 2.8 min on 4 vCPUs (AMD EPYC)."]}}